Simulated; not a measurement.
{"formula": "Mg5AgAu3", "space_group": "P6_3/mcm", "property": "Bader charges", "method": {"name": "r²SCAN, with Bader's analysis of the density", "program": "our DFT code", "known_error": "In our tests on over 100 crystals, our DFT code's and VASP's mean charges of an element differed by 0.01 e in the median, and by about 0.3 e at most, in perchlorates, where our DFT code's match a calculation with all the electrons."}, "notes": ["A Bader charge is not an oxidation state: in a salt it's usually smaller, and in an alloy it also counts how the atoms share the space.", "Our own script averages the atoms' charges, and gives any maximum of the density on a bond between two like atoms of a non-metal or metalloid to those atoms.", "Electrons between the atoms, as in an electride, count as an atom's unless the density has a maximum there.", "The values leave out spin–orbit coupling."], "values": {"mean_charges_e": {"Mg": 1.57, "Ag": -0.65, "Au": -2.4}, "mean_basin_volumes_Å3": {"Mg": 6.2, "Ag": 22.8, "Au": 36.7}}, "structure": {"cell": {"a": 8.105, "c": 5.755}, "sites": [["Mg", "4d", "1/3", "2/3", 0], ["Mg", "6g", 0.3032, 0, 0.25], ["Ag", "2b", 0, 0, 0], ["Au", "6g", 0.6358, 0, 0.25]], "relaxed_in": "r²SCAN", "starting_structure": "a calculated one from the Alexandria database"}, "ground_state": {"method": "r²SCAN", "program": "our DFT code", "energy_above_hull_meV_per_atom": 18, "magnetic_order": "none"}, "run_times": {"this_property": ["Our DFT code, r²SCAN single point with Bader charges (18 atoms, 324 k-points): 42 s on 4 vCPUs (AMD EPYC)."]}}